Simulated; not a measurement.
{"formula": "InGa3N4", "space_group": "Cm", "property": "Seebeck coefficient against doping and temperature", "of": {"carriers": "electrons"}, "method": {"name": "Boltzmann equation at a constant relaxation time, on r²SCAN's bands with spin–orbit coupling", "program": "The DFT code and BoltzTraP2 26.3.1"}, "notes": ["BoltzTraP2 interpolated the bands from 296 k-points that symmetry leaves distinct, and misses further points near the edges by about 1 meV.", "Each mass is that of one parabolic band with as many electrons and the same conductivity or Seebeck coefficient.", "The values without an axis are for grains of all orientations side by side. In so low a symmetry the axes are the conductivity's principal ones, which are found anew at each doping and temperature.", "While one sign of carrier conducts, the coefficient depends on how the relaxation time changes with energy, and not on its length. The second set of values has scattering in proportion to the density of states, which in doped crystals missed measurements by more, nearly always falling short, and sometimes had the wrong sign.", "The highest power factor is sought among the dopings of 10¹⁷ to 10²¹ per cm³ that give the coefficient the carriers' own sign, and leave the Fermi level within 0.5 eV of the gap.", "Doping only moves the Fermi level in the static crystal's bands, which is crude at 10²¹ per cm³. Phonon drag and polarons are left out, and whether the crystal can be so doped or so heated isn't calculated.", "The remaining notes are on the crystal's structure and ground state.", "The gap in r²SCAN is typically 20 to 30% too narrow, by our tests."], "caution": "Some of these results are doubtful; see the notes after them.", "structure": {"cell": {"a": 12.063, "b": 3.266, "c": 5.681, "beta": 117.8}, "sites": [["In", "2a", 0, 0, 0], ["Ga", "2a", 0.2459, 0, 0.5812], ["Ga", "2a", 0.4981, 0, 0.5038], ["Ga", "2a", 0.7542, 0, 0.0913], ["N", "2a", 0.1994, 0, 0.1997], ["N", "2a", 0.4265, 0, 0.7427], ["N", "2a", 0.6864, 0, 0.6925], ["N", "2a", 0.9374, 0, 0.2919]], "relaxed_in": "r²SCAN", "starting_structure": "an ordered model of a disordered alloy, made by putting other elements into a structure from the Materials Project or the Crystallography Open Database and relaxing it with the learned potential PET-OMat"}, "values": {"net_doping_per_cm3": [1e+18, 1e+19, 1e+20, 1e+21], "seebeck_coefficient_microvolt_per_K": {"300 K": [-246, -90, -24, null], "600 K": [-337, -157, -49, null], "900 K": [-393, -206, -73, null]}, "seebeck_coefficient_with_scattering_by_density_of_states_microvolt_per_K": {"300 K": [-196, -55, -7, null], "600 K": [-281, -107, -16, null], "900 K": [-333, -148, -28, null]}, "seebeck_coefficient_by_axis_microvolt_per_K": {"best conducting": {"300 K": [-246, -90, -25, null], "600 K": [-337, -157, -49, null], "900 K": [-394, -206, -73, null]}, "second": {"300 K": [-246, -89, -25, null], "600 K": [-336, -156, -49, null], "900 K": [-393, -205, -73, null]}, "third": {"300 K": [-247, -90, -24, null], "600 K": [-337, -157, -49, null], "900 K": [-394, -206, -72, null]}}, "conductivity_over_relaxation_time_1e18_per_ohm_m_s": {"300 K": [0.19, 1.7, 13, null], "600 K": [0.17, 1.6, 12, null], "900 K": [0.16, 1.5, 12, null]}, "conductivity_over_relaxation_time_by_axis_1e18_per_ohm_m_s": {"best conducting": {"300 K": [0.2, 1.8, 13, null], "600 K": [0.18, 1.7, 13, null], "900 K": [0.17, 1.6, 13, null]}, "second": {"300 K": [0.18, 1.7, 12, null], "600 K": [0.17, 1.6, 12, null], "900 K": [0.16, 1.5, 12, null]}, "third": {"300 K": [0.18, 1.7, 12, null], "600 K": [0.17, 1.6, 12, null], "900 K": [0.16, 1.5, 12, null]}}, "undoped_seebeck_coefficient_microvolt_per_K": {"900 K": -627}, "undoped_seebeck_coefficient_with_scattering_by_density_of_states_microvolt_per_K": {"900 K": -754}, "undoped_seebeck_coefficient_by_axis_microvolt_per_K": {"best conducting": {"900 K": -540}, "second": {"900 K": -701}, "third": {"900 K": -640}}, "undoped_conductivity_over_relaxation_time_1e18_per_ohm_m_s": {"900 K": 0.0013}, "undoped_conductivity_over_relaxation_time_by_axis_1e18_per_ohm_m_s": {"best conducting": {"900 K": 0.0013}, "second": {"900 K": 0.0013}, "third": {"900 K": 0.0012}}, "undoped_carriers_of_each_sign_per_cm3": {"900 K": 7000000000000000.0}, "fermi_level_above_the_conduction_band_bottom_eV": {"300 K": [0.0, 0.11, 0.44, null], "600 K": [-0.07, 0.09, 0.43, null], "900 K": [-0.16, 0.05, 0.41, null]}, "conductivity_mass_in_electron_masses": {"300 K": [0.15, 0.16, 0.22, null], "600 K": [0.16, 0.17, 0.23, null], "900 K": [0.17, 0.18, 0.23, null]}, "seebeck_mass_in_electron_masses": {"300 K": [0.14, 0.15, 0.18, null], "600 K": [0.15, 0.15, 0.18, null], "900 K": [0.15, 0.16, 0.18, null]}, "highest_power_factor_over_relaxation_time_1e10_W_per_m_K2_s": {"300 K": 1.5, "600 K": 4.1, "900 K": 7.4}, "doping_at_that_power_factor_per_cm3": {"300 K": 4e+18, "600 K": 1e+19, "900 K": 3e+19}, "seebeck_coefficient_at_that_power_factor_microvolt_per_K": {"300 K": -136, "600 K": -134, "900 K": -135}, "gap_of_these_bands_eV": 1.39}, "ground_state": {"method": "r²SCAN", "program": "dft", "energy_above_hull_meV_per_atom": 55, "magnetic_order": "none"}, "notes_on_the_results": {"notes": ["The bands have a gap of 1.39 eV, against a gap of 1.39 eV without spin–orbit coupling.", "Within 0.3 eV of their bottom, the conduction bands have minima at Γ (one valley).", "The undoped values hang on the gap, and the coefficient above all on the assumption that electrons and holes have the same relaxation time. At 900 K they hold only for a perfect crystal, since a real one's defects can outnumber so few carriers. At 900 K the coefficient can be tens of μV/K off, since the sums count no state over 18 kT from the Fermi level. At 300 and 600 K the gap is too wide for the sums to give them.", "A null Seebeck coefficient at one doping is where the Fermi level would lie over 0.5 eV beyond the gap, which wasn't calculated."], "on_the_method": {"known_error": "In our only tests with gaps over 1 eV in r²SCAN, on three oxides and TiCoSb, whose gaps reach 2.2 eV, it fell short of all 14 measured coefficients, typically by a third."}}, "run_times": {"this_property": ["r²SCAN+SOC single point with band energies, 4 runs (8 atoms, 96 k-points): from 10 s (bands at 49 k-points) to 15 s (bands at 137 k-points) on 16 vCPUs (AMD EPYC), summing to 48 s.", "BoltzTraP2, band interpolation and Boltzmann transport (8 atoms, 12 bands, 296 irreducible k-points): 49 s on 4 vCPUs (AMD EPYC).", "BoltzTraP2, band interpolation and search for valleys (8 atoms, 12 bands, 296 irreducible k-points): 41 s on 4 vCPUs (AMD EPYC).", "Together these used 19 vCPU-minutes."]}}